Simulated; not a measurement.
{"formula": "Co2FeSi", "space_group": "P4/mmm", "property": "relaxed structure and formation energy", "method": {"name": "r²SCAN", "program": "dft", "known_error": "On magnetic metals in our tests, it missed measured formation enthalpies by 0.08 eV per atom and volumes by 2% on average. Its competing phases and elements may have used one too. Put on one zero, their energies agreed within 0.13 meV per atom in nine of ten, but about one magnetic run in fifty ended in another state."}, "notes": ["A learned potential took the relaxation's first steps, and DFT finished it. No distortion of lower symmetry was looked for, except any that an order of spins or orbitals brings, so the crystal may be unstable against one.", "The hull is built from a list of measured and predicted phases of these elements, in the same method. Most of those were relaxed by a learned potential and then loosely by DFT, which in a few left the potential's cell as it was.", "In our tests the cohesive energies of 22 transition metals missed by 0.4 eV per atom on average, and a compound carries its elements' errors in proportion.", "The states at the Fermi level are averaged over about 0.1 eV.", "r²SCAN puts the magnetic metals Cr, Fe and Co too low in energy beside many of their compounds, so one that has been made can seem unstable, most of all where that element is among its competing phases. In our tests, the formation energies of CoSb, Co₂P, Zr₂Co, HfCo₂, FeGe, FeSi and Cr₃Si lay about 0.1 to 0.2 eV per atom above measured ones, but those of Pt's alloys with Cr or Fe (CrPt₃, FePt, FePt₃ and Fe₃Pt) lay about as far below.", "r²SCAN can give a metal moments that are too large, or that the real one lacks, and can choose the wrong order."], "values": {"formation_energy_eV_per_atom": -0.366, "energy_above_hull_meV_per_atom": 50, "cohesive_energy_eV_per_atom": 5.06, "band_gap_eV": 0.0, "states_at_fermi_level_per_eV_per_atom": 0.25, "unenhanced_sommerfeld_coefficient_mJ_per_K2_per_mol_of_atoms": 0.59, "density_g_per_cm3": 7.62, "volume_Å3_per_atom": 11.0, "magnetic_order": "ferromagnetic", "kind_of_order_is_decided_in_this_method": true, "net_moment_μB_per_formula_unit": 5.85, "dimensions_of_bonding": 3, "is_polar": false, "nearest_neighbours_Å": {"Co–Fe": 2.43, "Co–Si": 2.43}, "neighbours": {"Co": "4 Fe at 2.43 Å, 4 Si at 2.43 Å and 6 Co (4 at 2.79 and 2 at 2.83 Å)", "Fe": "8 Co at 2.43 Å, 4 Si at 2.79 Å and 2 Fe at 2.83 Å", "Si": "8 Co at 2.43 Å, 4 Fe at 2.79 Å and 2 Si at 2.83 Å"}, "lowest_mixture_of_other_formulas": [{"formula": "Fe4Co5Si3", "space_group": "Imm2", "share_of_atoms": 0.6, "formation_energy_eV_per_atom": -0.4, "structure_is_from": "our own calculations"}, {"formula": "FeCo5Si2", "space_group": "P4/mmm", "share_of_atoms": 0.4, "formation_energy_eV_per_atom": -0.334, "structure_is_from": "our own calculations"}], "energy_above_that_mixture_meV_per_atom": 7}, "measured": ["Measured on Co2FeSi (Fm-3m): formation enthalpy -154 kJ/mol (powder, 298 K, high-temperature direct synthesis calorimetry).", "Measured on Co2FeSi (L2_1): saturation moment per atom 1.5 μB.", "Measured on Co2FeSi (L2_1 Heusler, Fm-3m): saturation moment per atom 1.492 μB (5 K, SQUID magnetometry).", "Measured on Co2FeSi (Heusler L2_1, Fm-3m): saturation moment per atom 1.5 μB (low temperature magnetometry)."], "structure": {"cell": {"a": 3.944, "c": 2.829}, "sites": [["Co", "2e", 0, 0.5, 0.5], ["Fe", "1a", 0, 0, 0], ["Si", "1c", 0.5, 0.5, 0]], "relaxed_in": "r²SCAN", "before_relaxation": {"source": "a calculated one from the Alexandria database", "space_group": "P4/mmm", "cell": {"a": 3.948, "c": 2.863}, "sites": [["Co", "2e", 0, 0.5, 0.5], ["Fe", "1a", 0, 0, 0], ["Si", "1c", 0.5, 0.5, 0]]}}, "notes_on_the_results": {"notes": ["The formation energy is relative to ferromagnetic fcc Co (lower in r²SCAN than its usual form), ferromagnetic bcc Fe and diamond Si.", "The crystal lies 50 meV per atom above another structure of this formula, one from the Materials Project in space group Fm-3m. That structure has a formation energy of −0.416 eV per atom and 11.0 Å³ per atom, and is listed with 4 atoms in its primitive cell. On its own mesh of k-points, that structure's gap is zero in r²SCAN. The Materials Project or the COD lists a sample in that space group."]}, "run_times": {"relaxation_and_ground_state": ["The learned potential PET-OMat, first guess at the structure, which DFT may not use (4 atoms): 10 s on 4 vCPUs (AMD EPYC).", "r²SCAN single point, 9 runs: from 5 s (4 atoms, 980 k-points, light settings) to 23 s (8 atoms, 504 k-points, spin-polarised, light settings) on 4 vCPUs (AMD EPYC), summing to 1.8 min.", "r²SCAN single point, 3 runs (spin-polarised): from 7 s (8 atoms, 8×8×8 k-mesh, light settings) to 13 s (16 atoms, 256 k-points, light settings) on 16 vCPUs, summing to 32 s.", "r²SCAN relaxation (4 atoms, 882 k-points, spin-polarised, 7 steps): 21 s on 4 vCPUs (AMD EPYC).", "r²SCAN relaxation, 3 runs (spin-polarised): from 14 s (8 atoms, 8×8×8 k-mesh, 6 steps) to 16 s (4 atoms, 4,608 k-points, 4 steps) on 16 vCPUs (AMD EPYC), summing to 45 s.", "r²SCAN single point, 3 runs (spin-polarised, light settings): from 79 s (4 atoms, 980 k-points) to 3.5 min (8 atoms, 504 k-points) on 4 vCPUs (AMD EPYC), summing to 6.8 min.", "r²SCAN single point with band energies (4 atoms, 4,608 k-points, bands at 420 k-points, spin-polarised): 12 s on 16 vCPUs (AMD EPYC).", "Together these used 60 vCPU-minutes."]}}